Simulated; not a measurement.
{"formula": "ErGa3", "space_group": "Pm-3m", "property": "electric field gradients and quadrupole couplings", "method": {"name": "r²SCAN", "program": "our DFT code", "known_error": "In our tests on 74 crystals, 83 quadrupole couplings of various elements lay typically 10% from the measured ones, and within 25% four times in five, though small ones can be far off."}, "notes": ["The gradients are for atoms at rest. Vzz is the tensor's principal value of largest size. A coupling is the size of eQVzz/h, for the isotope's tabulated quadrupole moment Q (Stone, IAEA, INDC(NDS)-0833, 2021).", "In our tests on five metals of lanthanides with 4f in the core, each relaxed in both codes, our DFT code's and VASP's gradients at atoms other than the lanthanide and Pt differed by up to a quarter, and small ones and their asymmetries by more.", "Any hyperfine field from the 4f moments of Er is left out.", "The remaining notes are on the crystal's structure and ground state.", "A real form can lie above another if it is made at high pressure or temperature. DFT can also misrank two forms, as r²SCAN puts rutile above anatase, and hcp Co above bcc.", "Er is calculated as trivalent, with its 4f electrons held in the core, so their moment and levels are left out. Its PAW file is pslibrary's, regenerated with an added f projector that was set by agreement with VASP."], "caution": "The crystal's structure or ground state is in some doubt; see the notes after the results.", "structure": {"cell": {"a": 4.204}, "sites": [["Er", "1a", 0, 0, 0], ["Ga", "3c", 0, 0.5, 0.5]], "relaxed_in": "r²SCAN", "starting_structure": "a measured one from the Crystallography Open Database"}, "values": {"sites": {"Er": {"Vzz_1e21_V_per_m2": 0.0}, "Ga": {"Vzz_1e21_V_per_m2": 7.42, "asymmetry": 0.0, "Vzz_axis": "along ⟨100⟩", "isotope": "69Ga", "quadrupole_coupling_size_MHz": 30.7, "highest_NQR_line_MHz": 15.3}}}, "ground_state": {"method": "r²SCAN", "program": "our DFT code", "energy_above_hull_meV_per_atom": 16, "magnetic_order_without_4f_moments": "none"}, "notes_on_the_results": {"notes": ["Among the atoms of Ga, Vzz lies along 3 different directions.", "By Löwdin's projections, Ga's p orbital along the axis of Vzz holds 0.56 electrons, and the two across it 0.72 each on average. These counts move charge from anions to cations, so they compare only between sites with like neighbours, and to about 0.03 electron. In our tests an imbalance of under 0.2 electron followed the gradient poorly.", "The remaining notes are on the crystal's structure and ground state.", "The crystal lies 16 meV per atom above another structure of this formula, one built by analogy with a form of DyGa₃, in space group P6_3/mmc."]}, "run_times": {"this_property": ["Our DFT code, r²SCAN single point with electric field gradients, 2 runs (4 atoms): 9 s (5,324 k-points) and 20 s (13,718 k-points) on 4 vCPUs (AMD EPYC).", "Our DFT code, r²SCAN single point (4 atoms, 2,916 k-points): 11 s on 4 vCPUs (AMD EPYC).", "Together these used 2.7 vCPU-minutes."]}}